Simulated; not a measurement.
{"formula": "HgCrBr3", "space_group": "R-3", "property": "Bader charges", "method": {"name": "r²SCAN+U+rVV10 (U = 1 eV on Cr), with Bader's analysis of the density", "program": "our DFT code", "known_error": "In our tests on over 100 crystals, our DFT code's and VASP's mean charges of an element differed by 0.01 e in the median, and by about 0.3 e at most, in perchlorates, where our DFT code's match a calculation with all the electrons."}, "notes": ["A Bader charge is not an oxidation state: in a salt it's usually smaller, and in an alloy it also counts how the atoms share the space.", "Our own script averages the atoms' charges, and gives any maximum of the density on a bond between two like atoms of a non-metal or metalloid to those atoms.", "The values leave out spin–orbit coupling.", "The remaining notes are on the crystal's structure and ground state.", "In our tests on five chlorides and bromides, the gap in r²SCAN with a U was up to 1.5 eV too narrow.", "r²SCAN+U+rVV10 can choose the wrong magnetic order, or give one to a crystal that really has none."], "caution": "The crystal's structure or ground state is in some doubt; see the notes after the results.", "values": {"mean_charges_e": {"Hg": 0.03, "Cr": 1.47, "Br": -0.5}, "mean_basin_volumes_Å3": {"Hg": 41.3, "Cr": 10.0, "Br": 31.7}}, "structure": {"cell": {"a": 6.308, "c": 26.771}, "sites": [["Hg", "6c", 0, 0, 0.1638], ["Cr", "6c", 0, 0, 0.333], ["Br", "18f", 0.0012, 0.3515, 0.0541]], "relaxed_in": "r²SCAN+U+rVV10 (U = 1 eV on Cr)", "starting_structure": "a calculated one from the Alexandria database"}, "ground_state": {"method": "r²SCAN+U+rVV10", "program": "our DFT code", "energy_above_hull_meV_per_atom": 82, "magnetic_order": "ferromagnetic", "kind_of_order_is_decided_in_this_method": false}, "notes_on_the_results": {"notes": ["The basins leave out 5% of the cell, where the density is under 0.001 electrons per bohr³.", "The remaining notes are on the crystal's structure and ground state.", "The magnetic order is undecided, since the lowest states are too close to rank with confidence.", "The gap depends on the order: in r²SCAN+U+rVV10 and on the same k-points, another state, with opposed spins and no net moment, has a gap that is 0.05 eV wider."]}, "run_times": {"this_property": ["Our DFT code, r²SCAN+U+rVV10 single point with Bader charges (10 atoms, 196 k-points, spin-polarised): 23 s on 16 vCPUs (Intel Xeon)."]}}